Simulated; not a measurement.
{"series": "Interstitial F at the 90° Shockley partial (double period) in diamond-cubic elements", "what_changes": "the host", "about": "These values are gathered from the members' own records, and the series may have further members that aren't given here. A pair of members is compared in the methods that have both. The methods disagree on it if two put it in opposite orders, each by more than any stated margin, and it's otherwise too close to tell if one is within that margin. Signs are counted likewise. A percentage is null where the mean size is within the margin. Agreement between methods doesn't show that they're right.", "quantities": [{"quantity": "the binding energy at the best place found, with the Fermi level at mid-gap unless a note says otherwise, in eV (positive for attraction)", "methods_and_checks": ["Plane-wave PAW DFT, on periodic arrays of dislocations 1 to 4 nm apart. r²SCAN relaxed the structures, and the other methods are single points. This kind of calculation missed its small check against measurements. In Si, r²SCAN binds neutral O 44% and neutral B 90% more strongly than measured, and neutral Au 53% more weakly, though measurements average over sites. A weaker check of sites, mostly against images of nitride alloys, passed with 9 of 10: in eight cases in GaN, AlN and diamond (four from one experiment) r²SCAN puts the solute on the observed side of the core, as its size alone would, and in GaN it picks the dislocation that gathers more Al, but not the one that gathers more Mg. Binding energies in other hosts, and the charge levels, are unchecked."], "members": [{"member": "Si", "note": "Its charge is +1 at the core and +1 in the perfect crystal.", "r²SCAN": 0.85, "HSE06": 0.85, "dielectric-dependent r²SCAN hybrid": 0.86}, {"member": "Ge", "note": "Its charge is −1 at the core and −1 in the perfect crystal. Its record lists doubts.", "r²SCAN": 0.64, "HSE06": 0.63, "dielectric-dependent r²SCAN hybrid": 0.65}], "agreement": {"margin": 0.03, "all methods": {"on_each_member's_sign": {"agree": 2, "disagree": 0}, "on_each_pair's_order": {"agree": 1, "disagree": 0}}, "HSE06 against r²SCAN": {"on_each_member's_sign": {"agree": 2, "disagree": 0}, "on_each_pair's_order": {"agree": 1, "disagree": 0}, "mean_difference": -0.005, "mean_absolute_difference_as_percent_of_the_mean_size": 0.7, "mean_absolute_difference_in_changes_between_members_as_percent_of_their_mean_size": 4.8}, "dielectric-dependent r²SCAN hybrid against r²SCAN": {"on_each_member's_sign": {"agree": 2, "disagree": 0}, "on_each_pair's_order": {"agree": 1, "disagree": 0}, "mean_difference": 0.01, "mean_absolute_difference_as_percent_of_the_mean_size": 1.3, "mean_absolute_difference_in_changes_between_members_as_percent_of_their_mean_size": 0.0}}}]}